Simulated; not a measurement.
{"formula": "V3Ir", "space_group": "Pm-3n", "property": "relaxed structure and ground state", "method": {"name": "r²SCAN-L", "program": "VASP 6.6.1", "in_general": "The crystal is relaxed with density functional theory in VASP, a plane-wave PAW code, using r²SCAN-L, a meta-GGA functional that takes the density's Laplacian in place of the orbitals' kinetic energy, with spin. DFT starts from a learned potential's guess (PET-MAD or PET-OMat) where that lies near the starting structure, and from the starting structure too where the guess goes far. A few collinear magnetic orders are tried wherever a moment survives, and the relaxation keeps the starting symmetry unless such an order lowers it. All this is at 0 K, for perfectly ordered crystals, without zero-point energy, spin–orbit coupling, a Hubbard U or long-range dispersion forces. VASP gives the energies, forces and stresses, and our own optimiser moves the atoms and the cell, with the stress corrected for the finite cutoff. With moments it converges badly in VASP at these settings. In our tests on 16 small magnets a tenth of its runs failed, and only four crystals had a result after four or more hours on 16 CPUs. Four elements that it doesn't take here converged in it to energies that seem too low by over 0.1 eV per atom, and a compound could do the same.", "caveats": ["In our tests this functional took one or more elements, which it isn't run on, to energies that seem too low by over 0.1 eV per atom. A compound could do the same."]}, "structure": {"cell": {"a": 4.773}, "sites": [["V", "6c", 0.25, 0, 0.5], ["Ir", "2a", 0, 0, 0]], "relaxed_in": "r²SCAN-L", "starting_structure": "a measured one from the Crystallography Open Database", "before_relaxation": {"space_group": "Pm-3n", "cell": {"a": 4.786}, "sites": [["V", "6c", 0.25, 0, 0.5], ["Ir", "2a", 0, 0, 0]]}}, "values": {"volume_Å3_per_atom": 13.59, "density_g_per_cm3": 10.54, "formation_energy_eV_per_atom": -0.51, "band_gap_eV": 0.0, "magnetic_order": "none"}, "measured": ["Measured at an unlisted temperature: a = 4.786 Å (Giessen et al., Journal of the Less-Common Metals 13, 62, 1967; COD 1523683). The relaxed volume is 0.8% smaller."], "notes_on_the_results": {"notes": ["Relaxed V₃Ir: space group Pm-3n, 8 atoms in the primitive cell, 13.59 Å³ per atom, 10.54 g/cm³", "Neighbours: V has 10 V (2 at 2.39 and 8 at 2.92 Å) and 4 Ir at 2.67 Å. Ir has 12 V at 2.67 Å [icosahedron].", "Formation energy: −0.510 eV per atom, from bcc V (space group Im-3m) and fcc Ir (space group Fm-3m).", "Magnetism: no moments. No lower state came from starting with parallel or opposed spins.", "Band gap (r²SCAN-L): none, so it is a metal. The density of states at the Fermi level, averaged over about 0.1 eV, is 0.51 per eV per atom."]}, "run_times": {"this_calculation": ["VASP, r²SCAN-L single point, 7 runs (8 atoms): from 73 s (256 k-points, light settings) to 9.1 min (256 k-points, spin-polarised, light settings) on 4 vCPUs, summing to 34 min.", "VASP, r²SCAN-L single point, 3 runs (16 atoms, 128 k-points, spin-polarised, light settings): 6.9 to 9.2 min each on 16 vCPUs, summing to 23 min.", "The learned potential PET-OMat, finite-difference Hessian to precondition DFT's relaxation (8 atoms): 12 s on 4 vCPUs (AMD EPYC).", "VASP, r²SCAN-L relaxation (8 atoms, 256 k-points, 3 steps): 6.8 min on 4 vCPUs (Intel Xeon).", "VASP, r²SCAN-L single point with band energies (8 atoms, 500 k-points, bands at 72 k-points): 2.0 min on 16 vCPUs (Intel Xeon).", "Together these used 9.4 vCPU-hours."]}}